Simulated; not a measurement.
{"formula": "Tl3PaPu2Te6", "space_group": "C2/m", "property": "relaxed structure and formation energy", "method": {"name": "r²SCAN+rVV10", "program": "dft", "known_error": "On compounds of Pa to Cm in our tests, with or without rVV10, it missed over 50 measured formation enthalpies by 0.07 to 0.08 eV per atom and 147 volumes by 2.2% on average."}, "notes": ["A learned potential took the relaxation's first steps, and DFT finished it. No distortion of lower symmetry was looked for, except any that an order of spins or orbitals brings, so the crystal may be unstable against one.", "The values with spin–orbit coupling rest on a further run, with no atom moved and the spins started along c. All the others leave it out. With Pa to Cm we haven't tested the coupling's effect on the formation energy against measurement, and it can differ much between functionals and between programs.", "The hull is built from a list of measured and predicted phases of these elements, in the same method. Most of those were relaxed by a learned potential and then loosely by DFT, which in a few left the potential's cell as it was.", "In our tests the cohesive energies of Th to Cm missed by up to 1 eV per atom.", "Without spin–orbit coupling, which lowers free atoms of Tl, Pb, Bi and Po, the cohesive energy is too high.", "The density takes Pu's mass number as 244.", "A label such as Tl1 counts that element's sites, in the structure's order.", "Our list of phases has no other structure of this formula, so none was compared.", "Few compounds of Pa have been made, so a missing competing phase is likelier than usual.", "A partly filled 5f shell has several states in r²SCAN, and a calculation can end in one that is up to 0.1 eV per atom above the lowest, with another gap and another ranking of the magnetic orders. In our tests, r²SCAN's volumes for metals with moments on uranium, plutonium or americium ran from 6% too small to 15% too large.", "The moments on protactinium and plutonium are the spins alone, without the orbital moment, which opposes the spin and is usually as large or larger. The real moments on protactinium and plutonium, and their order, may be quite different, and in many such metals they vanish. With five 5f electrons plutonium's real moment is about 1 μB at most, and with six it is zero, so a larger spin here doesn't mean a larger real moment.", "Protactinium and plutonium have no stable isotopes, so this crystal is radioactive.", "r²SCAN+rVV10 can give a metal moments that are too large, or that the real one lacks, and can choose the wrong order."], "caution": "Some of these results are doubtful; see the notes after them.", "structure": {"cell": {"a": 7.813, "b": 13.566, "c": 8.48, "beta": 107.99}, "sites": [["Tl", "2a", 0, 0, 0], ["Tl", "4g", 0, 0.3312, 0], ["Pa", "2d", 0, 0.5, 0.5], ["Pu", "4h", 0, 0.1667, 0.5], ["Te", "4i", 0.2482, 0, 0.7216], ["Te", "8j", 0.2358, 0.3373, 0.7194]], "relaxed_in": "r²SCAN+rVV10", "before_relaxation": {"source": "a calculated one from the Alexandria database", "space_group": "C2/m", "cell": {"a": 7.764, "b": 13.44, "c": 8.61, "beta": 107.45}, "sites": [["Tl", "2a", 0, 0, 0], ["Tl", "4g", 0, 0.3311, 0], ["Pa", "2d", 0, 0.5, 0.5], ["Pu", "4h", 0, 0.1661, 0.5], ["Te", "4i", 0.2483, 0, 0.7171], ["Te", "8j", 0.2336, 0.3377, 0.7144]]}}, "values": {"formation_energy_eV_per_atom": -0.967, "energy_above_hull_meV_per_atom": 6, "cohesive_energy_eV_per_atom": 4.0, "band_gap_eV": 0.0, "states_at_fermi_level_per_eV_per_atom": 0.76, "unenhanced_sommerfeld_coefficient_mJ_per_K2_per_mol_of_atoms": 1.8, "density_g_per_cm3": 8.15, "volume_Å3_per_atom": 35.61, "magnetic_order": "antiferromagnetic", "kind_of_order_is_decided_in_this_method": false, "net_moment_μB_per_formula_unit": 0.0, "formation_energy_with_spin_orbit_eV_per_atom": -0.906, "band_gap_with_spin_orbit_eV": 0.0, "states_at_fermi_level_with_spin_orbit_per_eV_per_atom": 0.77, "dimensions_of_bonding": 3, "is_polar": false, "nearest_neighbours_Å": {"Pa–Te": 3.1, "Pu–Te": 3.18, "Tl–Te": 3.43}, "neighbours": {"Tl1": "6 Te (4 at 3.43 and 2 at 3.49 Å) [TlTe₆ octahedron, angles 80 to 100°]", "Tl2": "6 Te (2 at 3.43, 2 at 3.44 and 2 at 3.48 Å) [TlTe₆ octahedron, angles 80 to 99°]", "Pa": "6 Te (4 at 3.10 and 2 at 3.11 Å) [PaTe₆ octahedron]", "Pu": "6 Te (4 at 3.18 and 2 at 3.19 Å) [PuTe₆ octahedron]", "Te1": "1 Pa at 3.11 Å, 2 Pu at 3.19 Å and 3 Tl (2 at 3.44 and 1 at 3.49 Å)", "Te2": "1 Pa at 3.10 Å, 2 Pu at 3.18 Å and 3 Tl (2 at 3.43 and 1 at 3.48 Å)"}, "lowest_mixture_of_other_formulas": [{"formula": "Tl2PaTe3", "space_group": "C2/m", "share_of_atoms": 0.5, "formation_energy_eV_per_atom": -0.734, "structure_is_from": "Alexandria"}, {"formula": "Pu3Te4", "space_group": "I-43d", "share_of_atoms": 0.389, "formation_energy_eV_per_atom": -1.486, "structure_is_by_analogy": true}, {"formula": "Tl2Te", "space_group": "C2/c", "share_of_atoms": 0.083, "formation_energy_eV_per_atom": -0.342, "structure_is_from": "the Materials Project"}, {"formula": "Tl", "share_of_atoms": 0.028}], "energy_above_that_mixture_meV_per_atom": 6}, "notes_on_the_results": {"notes": ["The states at the Fermi level are averaged over about 0.1 eV. Its bands overlap so little that this average may be what gives it most of them, so they and the Sommerfeld coefficient are only rough.", "Through its 6 Te, each Tl shares edges with 6 Tl, 2 Pa and 4 Pu, and corners with 2 Pa and 4 Pu. Through its 6 Te, Pa shares edges with 6 Tl and 6 Pu, and corners with 6 Tl. Through its 6 Te, Pu shares edges with 6 Tl, 3 Pa and 3 Pu, and corners with 6 Tl.", "The formation energy is relative to hcp Tl, tetragonal Pa, distorted δ-Pu (not its usual form, antiferromagnetic in r²SCAN+rVV10, unlike the real metal) and trigonal Te.", "The magnetic order is undecided, since the lowest states are too close to rank with confidence.", "Any gap is under 0.05 eV, as the valence and conduction bands touch or nearly do. They are at most 0.01 eV apart. DFT can miss strong correlation in the 5f bands of protactinium and plutonium, so the real states at the Fermi level may be quite different."]}, "run_times": {"relaxation_and_ground_state": ["The learned potential PET-OMat, first guess at the structure, which DFT may not use (12 atoms): 11 s on 4 vCPUs (AMD EPYC).", "r²SCAN+rVV10 single point (12 atoms, 3×3×3 k-mesh, spin-polarised): 4.1 min on 4 vCPUs (Intel Xeon).", "r²SCAN+rVV10 single point, 20 runs (spin-polarised, light settings): from 54 s (12 atoms, 120 k-points) to 12 min (24 atoms, 54 k-points) on 16 vCPUs, summing to 1.7 h.", "r²SCAN+rVV10 single point (48 atoms, 36 k-points, spin-polarised, light settings): 53 min on 32 vCPUs (Intel Xeon).", "r²SCAN+rVV10 relaxation, with its SCF unconverged, 2 runs (spin-polarised): 3.7 min (12 atoms, 100 k-points, 1 step) and 13 min (24 atoms, 120 k-points) on 16 vCPUs (AMD EPYC).", "r²SCAN+rVV10 relaxation, 2 runs (spin-polarised): 45 min (12 atoms, 100 k-points, 9 steps) and 65 min (24 atoms, 120 k-points, 4 steps) on 32 vCPUs (Intel Xeon).", "r²SCAN+rVV10 relaxation (12 atoms, 240 k-points, spin-polarised, 4 steps): 13 min on 16 vCPUs (Intel Xeon).", "r²SCAN+rVV10 single point with band energies (24 atoms, 120 k-points, bands at 120 k-points, spin-polarised): 34 min on 32 vCPUs (Intel Xeon).", "r²SCAN+rVV10 single point with density of states (24 atoms, 30 k-points, 240-point k-mesh for the density of states, spin-polarised): 9.2 min on 16 vCPUs (Intel Xeon).", "r²SCAN+rVV10+SOC single point with density of states (24 atoms, 30 k-points, 240-point k-mesh for the density of states): 2.8 h on 16 vCPUs (Intel Xeon).", "Together these used 187 vCPU-hours."]}}